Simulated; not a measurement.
{"formula": "C10H4Cl2N4S4", "space_group": "P2_1/c", "property": "effective masses", "method": {"name": "r²SCAN+rVV10 without spin–orbit coupling or phonons, as the bare bands' conductivity masses, averaged over each edge's carriers at 300 K", "program": "The DFT code and BoltzTraP2 26.3.1"}, "notes": ["A carrier's mass is the harmonic mean over directions.", "The distance to the next band is the least at one k-point, among the states within 0.1 eV of the edge.", "Coordinates of k are in the reciprocal axes of the conventional cell."], "caution": "Some of these results are doubtful; see the notes after them.", "structure": {"cell": {"a": 3.789, "b": 23.958, "c": 8.111, "beta": 116.87}, "sites": [["C", "4e", 0.0085, 0.038, 0.1342], ["C", "4e", 0.048, 0.6241, 0.2369], ["C", "4e", 0.0657, 0.6555, 0.0861], ["C", "4e", 0.2237, 0.5485, 0.5552], ["C", "4e", 0.2322, 0.5113, 0.687], ["H", "4e", 0.4183, 0.5191, 0.8328], ["H", "4e", 0.4149, 0.5848, 0.5994], ["N", "4e", 0.0104, 0.0715, 0.2729], ["N", "4e", 0.0879, 0.709, 0.0874], ["S", "4e", 0.1035, 0.7416, 0.2681], ["S", "4e", 0.0912, 0.6714, 0.4164], ["Cl", "4e", 0.0511, 0.6187, 0.9019]], "relaxed_in": "r²SCAN+rVV10", "starting_structure": "a measured one from the Crystallography Open Database"}, "values": {"electron_mass_mₑ": 0.93, "electron_masses_by_direction_mₑ": {"along b": 0.39, "at 5° from the normal to the ab plane": 1.9, "at 5° from a": 6.0}, "electron_density_of_states_mass_mₑ": 1.5, "effective_density_of_conduction_states_at_300_K_per_cm3": 4.8e+19, "conduction_bottom_at": "zone-boundary point k = (0.5, 0, 0)", "distance_to_the_next_conduction_band_eV": 0.09, "hole_mass_mₑ": 3.8, "hole_masses_by_direction_mₑ": {"along b": 1.7, "at 5° from a": 6.6, "at 5° from the normal to the ab plane": 16}, "hole_density_of_states_mass_mₑ": 6.9, "effective_density_of_valence_states_at_300_K_per_cm3": 4.5e+20, "valence_top_at": "near k = (0.11, 0, 0.39)", "distance_to_the_next_valence_band_eV": 0.0}, "ground_state": {"method": "r²SCAN+rVV10", "program": "dft", "energy_above_hull_meV_per_atom": 327, "magnetic_order": "none"}, "notes_on_the_results": {"notes": ["A check of the slopes at some points suggests that the interpolation makes the holes about 11% too heavy.", "The remaining notes are on the crystal's structure and ground state.", "Its volume ends 5% smaller than in the measured structure from which it began. The calculation leaves out thermal and zero-point expansion.", "In our tests on crystals of molecules, so narrow a gap in r²SCAN+rVV10 was typically 25 to 40% narrower than HSE06's, which may itself be too narrow."], "on_the_method": {"known_error": "We have no test on crystals of molecules or on bands as narrow as its holes', whose masses depend strongly on the functional, and whose real carriers often hop as small polarons."}}, "run_times": {"this_property": ["r²SCAN+rVV10 single point with band energies, 7 runs (48 atoms, 18 k-points): from 13 s (bands at 42 k-points) to 71 s (bands at 320 k-points) on 16 vCPUs, summing to 4.1 min.", "BoltzTraP2, band interpolation and Boltzmann transport (48 atoms, 4 bands, 668 irreducible k-points): 29 s on 4 vCPUs (AMD EPYC).", "Together these used 68 vCPU-minutes."]}}